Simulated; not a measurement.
{"formula": "C6H14Cr3N2O10", "space_group": "P-1", "property": "Bader charges", "method": {"name": "r²SCAN+U+rVV10 (U = 1 eV on Cr), with Bader's analysis of the density", "program": "our DFT code", "known_error": "In our tests on over 100 crystals, our DFT code's and VASP's mean charges of an element differed by 0.01 e in the median, and by about 0.3 e at most, in perchlorates, where our DFT code's match a calculation with all the electrons."}, "notes": ["Sites are numbered by element in the order of the structure's list, and are given only where an element's atoms differ by 0.05 e or more.", "A Bader charge is not an oxidation state: in a salt it's usually smaller, and in an alloy it also counts how the atoms share the space.", "Our own script averages the atoms' charges, and gives any maximum of the density on a bond between two like atoms of a non-metal or metalloid to those atoms.", "The remaining notes are on the crystal's structure and ground state.", "In our tests on oxides, the gap in r²SCAN with a U missed measured ones by 0.5 eV on average, and was about as often too wide as too narrow."], "structure": {"cell": {"a": 7.318, "b": 9.456, "c": 10.036, "alpha": 87.76, "beta": 68.24, "gamma": 82.69}, "sites": [["N", "2i", 0.0526, 0.2787, 0.1515], ["N", "2i", 0.1618, 0.1159, 0.316], ["H", "2i", 0.0516, 0.0842, 0.0584], ["H", "2i", -0.0169, 0.2445, 0.4956], ["H", "2i", -0.0023, 0.6543, 0.9161], ["H", "2i", 0.0067, 0.456, 0.2881], ["H", "2i", 0.0431, 0.9437, 0.2622], ["H", "2i", 0.133, 0.9285, 0.6158], ["H", "2i", 0.1795, 0.6587, 0.6565], ["H", "2i", 0.1851, 0.8379, 0.8243], ["H", "2i", 0.2107, 0.3056, 0.391], ["H", "2i", 0.2143, 0.0461, 0.3791], ["H", "2i", 0.3216, 0.2219, 0.98], ["H", "2i", 0.3308, 0.3499, 0.1016], ["H", "2i", 0.3691, 0.0266, 0.1236], ["H", "2i", 0.4586, 0.1506, 0.2063], ["Cr", "2i", 0.206, 0.6811, 0.1221], ["Cr", "2i", 0.4197, 0.1769, 0.6498], ["Cr", "2i", 0.4726, 0.5256, 0.2937], ["C", "2i", 0.0205, 0.6552, 0.7018], ["C", "2i", -0.0005, 0.0567, 0.2867], ["C", "2i", 0.0296, 0.8607, 0.8394], ["C", "2i", 0.0849, 0.2589, 0.3865], ["C", "2i", 0.2741, 0.2512, 0.0927], ["C", "2i", 0.3346, 0.1291, 0.1786], ["O", "2i", 0.039, 0.7137, 0.2766], ["O", "2i", 0.1254, 0.5902, 0.027], ["O", "2i", 0.2778, 0.8266, 0.0454], ["O", "2i", 0.2757, 0.5368, 0.4307], ["O", "2i", 0.2929, 0.0955, 0.7899], ["O", "2i", 0.3461, 0.8648, 0.3843], ["O", "2i", 0.3651, 0.3675, 0.6892], ["O", "2i", 0.3666, 0.1421, 0.5152], ["O", "2i", 0.4127, 0.5741, 0.1462], ["O", "2i", 0.4298, 0.6353, 0.7278]], "relaxed_in": "r²SCAN+U+rVV10 (U = 1 eV on Cr)", "starting_structure": "a measured one from the Crystallography Open Database"}, "values": {"mean_charges_e": {"N": -1.08, "H": 0.17, "Cr": 2.18, "C": 0.26, "O": -0.83}, "charges_of_unlike_sites_e": {"H1": 0.09, "H2": 0.13, "H3": 0.53, "H4": 0.11, "H5": 0.14, "H6": 0.1, "H7": 0.11, "H8": 0.13, "H9": 0.11, "H10": 0.51, "H11": 0.11, "H12": 0.09, "H13": 0.11, "H14": 0.12, "O1": -0.77, "O2": -0.86, "O3": -0.82, "O4": -0.71, "O5": -0.8, "O6": -0.87, "O7": -0.97, "O8": -0.78, "O9": -1.0, "O10": -0.74}, "mean_basin_volumes_Å3": {"N": 8.7, "H": 4.7, "Cr": 7.3, "C": 7.6, "O": 16.9}}, "ground_state": {"method": "r²SCAN+U+rVV10", "program": "our DFT code", "energy_above_hull_meV_per_atom": 403, "magnetic_order": "none"}, "notes_on_the_results": {"notes": ["The remaining notes are on the crystal's structure and ground state.", "Its volume ends 7% smaller than in the measured structure from which it began. The calculation leaves out thermal and zero-point expansion."]}, "run_times": {"this_property": ["Our DFT code, r²SCAN+U+rVV10 single point with Bader charges (70 atoms, 75 k-points): 87 s on 16 vCPUs (Intel Xeon)."]}}